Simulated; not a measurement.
{"formula": "RbCaUI6", "space_group": "P-31c", "property": "magnetic ground state among collinear orders", "method": {"name": "r²SCAN+U (U = 1 eV on uranium)", "program": "dft", "known_error": "On oxides and halides of Ce and uranium we have tested it on only two measured magnets, which are too few to give its error."}, "notes": ["The moments are spins alone, and a site's is that within a sphere whose radius is about 0.4 of its atom's shortest bond.", "The values with spin–orbit coupling rest on a further run, with no atom moved and the spins started along c. All the others leave it out. A small change in an actinide's spin doesn't show that the coupling matters little.", "The moments on uranium are the spins alone, without the orbital moment, which opposes the spin and is usually as large or larger. The real moments on uranium, and their order, may be quite different, or they may vanish.", "In our tests on UO₂, CeO₂ and CeF₃, the gap in r²SCAN+U was about 1 to 3 eV too narrow (against the measured gaps in Chen and Kaltsoyannis, J. Phys. Chem. C 126, 11426, 2022; Lukens et al., Chemical Science, 2023; and Itoh et al., Journal of Luminescence, 2009).", "With spin–orbit coupling a gap in r²SCAN+U is usually too narrow, so it needn't be nearer the real one than the gap without."], "caution": "Some of these results are doubtful; see the notes after them.", "values": {"magnetic_order": "ferromagnetic", "kind_of_order_is_decided_in_this_method": false, "net_moment_μB_per_formula_unit": 3.0, "magnetisation_T": 0.077, "site_moments_μB": {"U": 2.87}, "with_spin_orbit": {"sizes_of_spin_moments_μB": {"U": 2.76}, "net_spin_moment_μB_per_formula_unit": 2.9}, "without_it_on_the_same_k_points": {"sizes_of_spin_moments_μB": {"U": 2.87}, "net_spin_moment_μB_per_formula_unit": 3.0}, "list_of_orders": [{"order": "parallel spins", "energy_meV_per_magnetic_atom": 0}, {"order": "spins opposed in none of the U–U pairs at 8.12 Å and half at 9.21 Å", "energy_meV_per_magnetic_atom": 0.0}, {"order": "spins opposed in none of the U–U pairs at 8.12 Å and all at 9.21 Å", "energy_meV_per_magnetic_atom": 0.0}, {"order": "spins opposed in 2/3 of the U–U pairs at 8.12 Å and 1/3 at 9.21 Å", "energy_meV_per_magnetic_atom": 0.1}]}, "structure": {"cell": {"a": 8.115, "c": 15.853}, "sites": [["Rb", "2b", 0, 0, 0], ["Ca", "2c", "1/3", "2/3", 0.25], ["U", "2d", "2/3", "1/3", 0.25], ["I", "12i", -0.0014, 0.3685, 0.6351]], "relaxed_in": "r²SCAN+U (U = 1 eV on uranium)", "starting_structure": "a calculated one from the Alexandria database"}, "ground_state": {"method": "r²SCAN+U", "program": "dft", "energy_above_hull_meV_per_atom": 16}, "notes_on_the_results": {"notes": ["By their coarse meshes of k-points, the list's energies can be several meV off.", "The magnetic order is undecided, since the lowest states are too close to rank with confidence. One of them has opposed spins and no net moment, and the values are for another. The spins lie 8.1 Å or more apart and hardly couple, so they would be paramagnetic at all but the lowest temperatures.", "This is the lowest state found from seven collinear starts. The list's distances and energies, per U, are from rougher runs with fewer k-points, on the structure relaxed from parallel spins. With the full k-points, and relaxed only where that promised a gain, the best other state (spins opposed in none of the pairs at 8.12 Å and all at 9.21 Å) lies within 0.1 meV per U of it. In the rougher runs, an opposed order at +0.1 meV per U has a gap in r²SCAN+U that is 0.05 eV wider than parallel spins'. The list leaves out further states, from +0.1 up.", "The electrons with a U may settle in several states, and this is the lowest that a search found in this cell.", "The ground state's band edges weren't searched for again with spin–orbit coupling, so its gap with that may be too wide."]}}